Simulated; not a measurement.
{"formula": "V2AlC", "space_group": "P6_3/mmc", "property": "relaxed structure and ground state", "method": {"name": "r²SCAN+D4", "program": "dft", "in_general": "The crystal is relaxed with density functional theory in a plane-wave PAW code, using r²SCAN+D4, with spin. That is r²SCAN, a meta-GGA functional, with the D4 correction for dispersion forces. DFT starts from a learned potential's guess (PET-MAD or PET-OMat) where that lies near the starting structure, and from the starting structure too where the guess goes far. A few collinear magnetic orders are tried wherever a moment survives, and the relaxation keeps the starting symmetry unless such an order lowers it. All this is at 0 K, for perfectly ordered crystals, without zero-point energy, spin–orbit coupling or a Hubbard U. D4 adds an attraction between pairs of atoms, whose strength goes by their elements, their numbers of neighbours and their estimated charges, and a term for triples. For many elements the pairs' strength can change abruptly with the number of neighbours, which put steps of up to 40 meV per atom in the energies of their measured crystals as we scaled the cells. Such steps turned up with Be, Na, Mg, K, Ca, Cr, Mn, Fe, Co, Ni, Rb, Sr, Tc, Ru, Pd, In, Sn, Cs, Ba, Eu, Re, Os, Tl and Pb, though seldom with some of them. Smaller ones, of up to about 7 meV per atom, also turned up with some of the other elements, most often Mo and W."}, "values": {"volume_Å3_per_atom": 11.73, "density_g_per_cm3": 4.99, "formation_energy_eV_per_atom": -0.606, "band_gap_eV": 0.0, "magnetic_order": "none"}, "structure": {"cell": {"a": 2.878, "c": 13.08}, "sites": [["V", "4f", "1/3", "2/3", 0.5858], ["Al", "2c", "1/3", "2/3", 0.25], ["C", "2a", 0, 0, 0]], "relaxed_in": "r²SCAN+D4", "starting_structure": "a calculated one from the Materials Project", "before_relaxation": {"space_group": "P6_3/mmc", "cell": {"a": 2.888, "c": 13.105}, "sites": [["V", "4f", "1/3", "2/3", 0.5864], ["Al", "2c", "1/3", "2/3", 0.25], ["C", "2a", 0, 0, 0]]}}, "notes_on_the_results": {"notes": ["Relaxed V₂AlC: space group P6_3/mmc, 8 atoms in the primitive cell, 11.73 Å³ per atom, 4.99 g/cm³", "Neighbours: V has 3 C at 2.01 Å, 3 Al at 2.71 Å and 9 V (3 at 2.79 and 6 at 2.88 Å). Al has 6 V at 2.71 Å and 6 Al at 2.88 Å [anticuboctahedron]. C has 6 V at 2.01 Å [CV₆ octahedron].", "Formation energy: −0.606 eV per atom, from bcc V (space group Im-3m), fcc Al (space group Fm-3m) and graphite (space group P6_3/mmc).", "Magnetism: no moments. No lower state came from starting with parallel or opposed spins.", "Band gap (r²SCAN+D4): none, so it is a metal. The density of states at the Fermi level, averaged over about 0.1 eV, is 0.58 per eV per atom."]}, "run_times": {"this_calculation": ["r²SCAN+D4 single point, 9 runs (8 atoms): from 6 s (432 k-points, light settings) to 12 s (1,156 k-points) on 4 vCPUs (Intel Xeon), summing to 86 s.", "r²SCAN+D4 single point, 2 runs (16 atoms, 216 k-points, spin-polarised, light settings): 7 to 12 s each on 16 vCPUs (AMD EPYC).", "r²SCAN+D4 relaxation (8 atoms, 507 k-points, 6 steps): 12 s on 4 vCPUs (Intel Xeon).", "r²SCAN+D4 relaxation (8 atoms, 1,156 k-points, 5 steps): 10 s on 16 vCPUs (Intel Xeon).", "r²SCAN+D4 single point with band energies (8 atoms, 588 k-points, bands at 192 k-points): 12 s on 4 vCPUs (Intel Xeon).", "Together these used 15 vCPU-minutes."]}}